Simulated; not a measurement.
{"formula": "Sc4Pd2CuGa", "space_group": "R-3m", "property": "optical response and colour of a metal", "method": {"name": "r²SCAN", "program": "dft", "known_error": "In our tests on 21 metals, its reflectance near 633 nm missed the measured one by 4 percentage points in the median, but by 19 to 28 in copper, TiN and AuAl₂, and in an earlier test by 38 in VN."}, "notes": ["The spectrum is that of independent particles, without local fields or spin–orbit coupling. The free electrons' damping isn't calculated, but taken as 0.1 eV. The transitions between bands are smeared by 0.1 eV, and their lifetimes, which would smooth peaks and dips, are left out.", "A reflectance is a flat surface's at normal incidence, and the colour is that of its mirror reflection in daylight. They and ε are means over polarisations. The film is free-standing and has that mean ε, and the sunlight is AM1.5G. The sphere is far smaller than the wavelength, and a value for a range is a mean over photon energy. The dip is the lowest clear local minimum from 390 to 750 nm, and its place is only rough.", "The lowest plasmon is taken as the first energy at which ε₁ rises through zero with an ε₂ under 2, or under 5 if that zero is sharp. The strongest peak of energy loss can lie far higher. Over 8 eV ε₁ often grazes zero, so the plasmon can be many eV wide, and another zero could have counted. Its energy hasn't been tested against measurement."], "structure": {"cell": {"a": 4.659, "c": 22.881}, "sites": [["Sc", "6c", 0, 0, 0.122], ["Sc", "6c", 0, 0, 0.3726], ["Pd", "6c", 0, 0, 0.2473], ["Cu", "3a", 0, 0, 0], ["Ga", "3b", 0, 0, 0.5]], "relaxed_in": "r²SCAN", "starting_structure": "a calculated one from the Alexandria database"}, "values": {"unscreened_plasma_energy_of_free_electrons_eV": 4.45, "least_unscreened_plasma_energy_over_polarisations_eV": 4.34, "polarisation_of_plasmon_and_onset": "none, as they are those of the mean ε", "lowest_plasmon_eV": 12.99, "interband_onset_eV": null, "reflectance_percent": {"450 nm": 30, "550 nm": 35, "633 nm": 44, "650 nm": 44}, "permittivity_at_633_nm": {"ε1": -1.7, "ε2": 7.9}, "dip_in_reflectance": {"wavelength_nm": 430, "reflectance_percent": 30}, "interband_ε2": {"0.5 eV": 99, "0.75 eV": 37, "1 eV": 15, "1.25 eV": 8.4, "1.5 eV": 7.0, "2 eV": 7.5, "3 eV": 7.1, "5 eV": 12}, "plasmonic_quality_−ε1/ε2_at_633_nm": 0.22, "colour_CIELAB": {"L*": 67, "a*": 5, "b*": 8, "C*": 10}, "sunlight_absorbed_by_an_opaque_piece_percent": 42, "daylight_through_a_10_nm_film_percent": 50, "width_of_hyperbolic_range_eV": 0.0, "absorption_of_a_small_sphere_in_water_um2_per_um3": {"400 to 700 nm": 24, "700 to 1350 nm": 9.6}, "mean_interband_ε2_from_800_to_2500_nm": 26}, "ground_state": {"method": "r²SCAN", "program": "dft", "energy_above_hull_meV_per_atom": 15, "magnetic_order": "none"}, "notes_on_the_results": {"notes": ["The free electrons' plasma energy is 4.45 eV (4.5 across c and 4.3 along c). The mean ε₁ first rises through zero at 2.20 eV, but with an ε₂ of 7.1 that is too damped to count as a plasmon. The lowest zero that is sharp, or has little loss, is the plasmon at 12.99 eV.", "Up to 8 eV, the mean ε₂ of the transitions between bands has a local peak of 13 at 4.5 eV. It is already over 1 at 0.3 eV, the lowest energy that is looked at, so no onset is given. A clear window, in which it stays under 1 just above the plasmon, is looked for only where the plasmon lies under 5 eV.", "At 633 nm, depending on the polarisation, it reflects 45% across c and 42% along c, a contrast of 3 points.", "Between 0.5 and 5 eV, a small sphere of it in water absorbs with its most prominent peak at 2.12 eV, where its cross-section for each volume is 27 μm² per μm³ and ε is −1.1 + 7.1i for the polarisation that absorbs most. By 5 eV that cross-section has risen further, to 43. The sphere's plasmon needs ε₁ near −3.5 and a small ε₂.", "From 2.12 eV to 2.23 eV, ε₁ is negative for one polarisation and positive for another. But to count as hyperbolic it has to be larger in size than ε₂ in both, and no such range is 0.05 eV wide. Within that stretch it comes nearest at 2.19 eV, where ε is −0.40 + 6.8i across c and 0.50 + 7.5i along c."]}, "run_times": {"this_property": ["r²SCAN single point with independent-particle optics (8 atoms, 500 k-points, 130 bands, k·p interpolation between the k-points): 94 s on 4 vCPUs (AMD EPYC)."]}}